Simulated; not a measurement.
{"title": "Diffusion of Sb through NiAl, by Ni vacancies", "series": ["Guests in NiAl, on the Ni site", "Sb in intermetallic compounds, on a host atom's site"], "method": "Plane-wave PAW DFT in our DFT code, in a neutral periodic cell of the ideal crystal, of fixed size, at 0 K, with no zero-point energy or spin–orbit coupling. The learned potential PET-OMat-S 1.0 proposed starting structures, and gives none of the values. r²SCAN relaxed them with quicker settings: a 2×2×2 k-mesh, a smearing of 0.2 eV, coarser grids, larger cores for a host's late metals, and plane waves that fade out around 390 eV. r²SCAN's energies are single points at those structures, on a 6×6×6 mesh (interpolated from a coarser one) with that cutoff at 510 eV and a search for lower electronic and magnetic states, and are extrapolated from a smearing of 0.1 eV to none. PBEsol, RPBE and optB86b-vdW gave single points on the coarse mesh, with spin only where r²SCAN has moments and with those structures stretched to each one's own lattice, and take r²SCAN's correction for the mesh.", "search": "The potential found 7 forms and tried 50 paths between them. r²SCAN then made 7 relaxations, screened the saddles that could matter by single points, and made 4 climbing-image elastic bands, from bent starts. No saddle's vibrations were calculated. The search allows one vacancy, within 5.2 Å of the guest, and at most one host atom on a wrong site, so it leaves out clusters of vacancies. This is diffusion through the perfect lattice, while in a real film grain boundaries are often much faster.", "definitions": "The migration barrier is the highest saddle of the lowest path found on which the guest can travel without end, over the defect's lowest form. The pair has to travel as a whole, so the vacancy must also get round the guest, or leave it and come back. A binding energy is positive where the two attract. The activation energies are the highest saddle over the lone guest on its site, with and without the cost of making the vacancy, and hold at low temperature while few guests are paired. But where a vacancy costs less than the binding energy, most guests on these sites are paired in equilibrium, so the one with equilibrium vacancies counts from the pair, and equals the migration barrier. Clusters aren't allowed for. A guest that prefers another sort of site has to pay that difference too. A removed host atom goes to a reservoir at either of two limits. Each is where the host meets that pure element (face-centred cubic Ni; face-centred cubic Al) or, if that comes first, where the other element's vacancies cost nothing. Each method has its own limits, which are named as in r²SCAN. These are outer bounds, which ignore antisites, the host's other compounds and any that the guest would form. A relaxation volume is by how much the defect would swell a free crystal, and directions are on the conventional cell's three axes.", "known_errors": "Against measurements, the main method's activation energies with equilibrium vacancies, taken at a pure element's chemical potential or midway between the two and not at these records' narrower limits, were 51% off on average (2.25 eV, and at worst 101% too high, for Mo in MoSi₂) for 10 cases in TiC, ZrC, NbC, NiAl, MoSi₂, TiSi₂, CoSi₂ and TiN, and 9 were too high. That misses our mark for the values. The other functionals erred alike. The cell's size and the search's limits explain a part. The rest, which wasn't tested, is probably that real samples are off stoichiometry, and diffuse by clusters of defects or along boundaries. So diffusion in a real film may be many decades faster. The barrier wasn't checked apart from the other terms. In tests, a final mesh 1.6 times as dense moved 9 barriers by 0.01 eV on average (0.4% of their size, and 0.03 eV at most), and 21 vacancies' formation energies by 0.03 eV on average (1.4% of their size, and 0.13 eV at most). Cells of twice the size moved 14 barriers by 0.09 eV on average (3.0% of their size, and 0.39 eV at most), and 12 vacancies' formation energies by 0.07 eV on average (2.3% of their size, and 0.29 eV at most). VASP in our DFT code's place moved 7 barriers by 0.01 eV on average (0.3% of their size, and 0.02 eV at most), and 4 vacancies' formation energies by 0.01 eV on average (0.3% of their size, and 0.02 eV at most). The search can miss a lower path or form. Of 53 routes that a test searched again, twice as hard and with other potentials, 4 ended with a saddle or a resting form over 0.1 eV lower, and 2 with one that much higher, by up to 23% of the barrier. Binding energies are less sure in proportion. The denser mesh moved 7 of them by 0.03 eV on average (9% of their size, and 0.06 eV at most), and the larger cells moved 10 by 0.04 eV (10%, and 0.14 eV at most).", "doubts": ["Some of these results are doubtful; see the notes after them."], "host": {"name": "NiAl", "structure": "CsCl type", "space_group": "Pm-3m (221)", "r²SCAN lattice constants, Å": [2.864, 2.864, 2.864], "r²SCAN bulk modulus, GPa": 176, "supercell": "108 sites, at least 12.15 Å from their images", "formation energy, eV per atom": {"r²SCAN": -0.67, "PBEsol": -0.67, "RPBE": -0.64, "optB86b-vdW": -0.66}, "r²SCAN mean Bader charges, e": {"Ni": -1.94, "Al": 1.94}, "r²SCAN chemical potentials, in eV from the pure elements'": {"Ni-rich": {"Ni": 0.0, "Al": -1.35}, "Al-rich (where Ni vacancies cost nothing)": {"Ni": -1.06, "Al": -0.29}}}, "values": {"migration barrier, eV": {"r²SCAN": 2.59, "PBEsol": 2.46, "RPBE": 2.23, "optB86b-vdW": 2.31}, "vacancy's formation energy, eV": {"against pure Ni": {"r²SCAN": 1.06, "PBEsol": 1.12, "RPBE": 1.04, "optB86b-vdW": 1.06}, "Ni-rich": {"r²SCAN": 1.06, "PBEsol": 1.12, "RPBE": 1.04, "optB86b-vdW": 1.06}, "Al-rich (where Ni vacancies cost nothing)": {"r²SCAN": 0.0, "PBEsol": 0.0, "RPBE": 0.0, "optB86b-vdW": 0.0}}, "activation energy with equilibrium vacancies, eV": {"Ni-rich": {"PBEsol": 2.94, "RPBE": 2.71, "optB86b-vdW": 2.79}, "Al-rich (where Ni vacancies cost nothing)": {"r²SCAN": 2.59, "PBEsol": 2.46, "RPBE": 2.23, "optB86b-vdW": 2.31}}, "r²SCAN binding energy of a pair 4.96 Å apart, partly with the quicker settings, eV": 0.23, "the path's highest hop that moves the guest": {"in which": "an atom of Al moves 2.41 Å and the guest moves 2.27 Å", "its top over the lowest pair, eV": {"r²SCAN": 1.42, "PBEsol": 1.25, "RPBE": 1.09, "optB86b-vdW": 1.15}}, "directions": "That barrier is for travel in all three dimensions."}, "rates": {"about": "Each is log₁₀ of a rate in s⁻¹, as ν exp(−E/kT) with that functional's energy. ν is 4.9 THz, the frequency in a sine-shaped well of the limiting hop's r²SCAN height, length and mass. That leaves out the entropy and the number of equivalent hops, which can add two or more decades, and an error of 0.1 eV is 0.75 decades at 400 °C.", "one pair's passages over the highest saddle": {"100 °C": {"r²SCAN": -22.3, "PBEsol": -20.5, "RPBE": -17.5, "optB86b-vdW": -18.5}, "400 °C": {"r²SCAN": -6.7, "PBEsol": -5.7, "RPBE": -4.0, "optB86b-vdW": -4.6}, "800 °C": {"r²SCAN": 0.5, "PBEsol": 1.1, "RPBE": 2.2, "optB86b-vdW": 1.8}}}, "the lowest form, in r²SCAN": {"form": "The guest is on a site of Al, 0.32 Å from its centre. Empty or shared site: Ni (2.2 Å from the guest). An atom of Al (2.8 Å from the guest) stands on a site of Ni.", "guest's nearest atoms' distances, Å": {"Ni": [2.49, 2.49, 2.49, 2.6, 2.6, 2.6], "Al": [2.79, 2.79, 2.79, 2.79, 3.16, 3.17, 3.17]}, "guest's Bader charge, e": -0.49, "guest's Bader volume, Å³": 21.0, "guest's moment, μB": 0.0, "relaxation volume, Å³": 11.2, "atoms around the guest (x y z from it, Å)": "Ni 1.30 -1.30 1.69; Ni -1.69 -1.30 -1.30; Ni 1.30 1.69 -1.30; Ni -1.63 1.63 -1.19; Ni -1.63 -1.19 1.63; Ni 1.19 1.64 1.63; Al -1.61 1.61 1.61; Al -0.19 -2.78 0.19; Al 2.78 0.19 0.19; Al -0.19 0.19 -2.78; Al -0.12 0.12 3.16; Al -3.16 0.12 0.12; Al -0.12 3.16 0.12"}, "the highest saddle, in r²SCAN": {"on a hop in which": "an atom of Ni moves 3.01 Å", "that atom's nearest atoms' distances, Å": {"Al": [2.1, 2.3, 2.3], "Sb": [2.39]}, "guest's nearest atoms' distances, Å": {"Ni": [2.39, 2.57, 2.57, 2.57, 2.59, 2.59], "Al": [2.73, 2.86, 2.87, 2.88, 3.0]}, "guest's moment, μB": 0.0, "relaxation volume, Å³": 17.9, "atoms around the guest (x y z from it, Å)": "Ni -0.05 -1.69 -1.68; Ni 1.42 1.69 -1.30; Ni 1.34 1.55 1.55; Ni 1.42 -1.30 1.70; Ni -1.54 1.68 -1.22; Ni -1.53 -1.22 1.69; Al -1.54 1.60 1.60; Al -0.07 0.30 -2.85; Al -0.07 -2.85 0.30; Al 2.87 0.15 0.15; Al -3.00 0.06 0.07; Al 0.01 0.09 3.14; Al 0.01 3.14 0.10"}, "path": {"about": "Energies here are r²SCAN's with the quicker settings, over form A, which is the lowest with the final ones. These hops can be repeated without end, and each round advances the guest by 2.03 Å along [1 1 0] on average.", "forms": {"A": {"energy, eV": 0.0, "form": "The guest is on a site of Al, 0.32 Å from its centre. Empty or shared site: Ni (2.2 Å from the guest). An atom of Al (2.8 Å from the guest) stands on a site of Ni."}, "B": {"energy, eV": 0.07, "form": "The guest is on a site of Al, 0.21 Å from its centre. Empty or shared site: Ni (2.3 Å from the guest). An atom of Al (2.7 Å from the guest) stands on a site of Ni."}, "C": {"energy, eV": 0.72, "form": "The guest is on a site of Ni, 0.01 Å from its centre. Empty site: Ni (4.0 Å from the guest)."}}, "hops": [{"from": "A", "to": "B", "in which": "an atom of Ni moves 3.01 Å", "top, eV": 2.62}, {"from": "B", "to": "C", "in which": "an atom of Al moves 2.41 Å and the guest moves 2.27 Å", "top, eV": 1.4}, {"from": "C", "to": "B", "in which": "an atom of Al moves 2.41 Å and the guest moves 2.27 Å", "top, eV": 1.4}, {"from": "B", "to": "B", "in which": "an atom of Al moves 2.51 Å and an atom of Al moves 2.51 Å", "top, eV": 1.81}, {"from": "B", "to": "A", "in which": "an atom of Ni moves 3.01 Å", "top, eV": 2.62}]}, "notes_on_the_results": {"doubts": ["In r²SCAN the guest and a vacancy on the Ni sites still attract by 0.23 eV when 4.96 Å apart. If that comes from the cell's size, that site's solution, binding and activation energies are off by up to as much.", "A host atom's hop limits the path, and atoms can take wrong sites well under its top. Cycles with two host atoms on wrong sites weren't tried, so the barrier is an upper bound.", "The host's atoms are arranged otherwise in the lowest pair than round the lone vacancy. The other methods take r²SCAN's choice for each, which may itself make their binding energies differ."]}, "run_times": ["r²SCAN relaxation of the perfect supercell, in our DFT code (108 atoms): 32 s on 16 vCPUs (AMD EPYC).", "r²SCAN single points at the full cutoff, on the fine mesh with a search for lower electronic states, and on the coarse mesh, in our DFT code, 2 runs (107 to 108 atoms): 1,017 to 1,197 s each on 16 vCPUs (AMD EPYC).", "single points in PBEsol, RPBE, optB86b-vdW, in our DFT code, 2 runs (107 to 108 atoms): 82 to 93 s each on 8 vCPUs (AMD EPYC).", "relaxations of a reference crystal or molecule in each functional, in our DFT code, 8 runs (1 to 6 atoms): 6 to 54 s each on 8 vCPUs (AMD EPYC, Intel Xeon).", "a search for forms and paths with the learned potential PET-OMat-S 1.0, which only proposes structures (107 atoms): 642 s on 8 vCPUs (AMD EPYC).", "a stretch of the search for the lowest path, which is many r²SCAN relaxations and elastic bands, in our DFT code (107 atoms): 59 s on one H100.", "r²SCAN single points at the full cutoff, on the fine mesh with a search for lower electronic states, and on the coarse mesh, in our DFT code, 5 runs (107 to 108 atoms): 43 to 56 s each on one H100.", "single points in PBEsol, RPBE, optB86b-vdW, in our DFT code, 2 runs (107 to 108 atoms): 10 to 29 s each on one H100.", "a search for single sites' forms with the learned potential PET-OMat-S 1.0, which only proposes structures, 2 runs (107 to 108 atoms): 66 to 409 s each on 4 vCPUs (AMD EPYC).", "r²SCAN relaxations of one site, in our DFT code, 2 runs (107 to 108 atoms): 25 to 47 s each on 8 vCPUs (AMD EPYC, Intel Xeon 6975P-C)."]}